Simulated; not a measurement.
{"formula": "MgAgGa2", "space_group": "P4/mmm", "property": "orbital make-up of the electronic states", "method": {"name": "r²SCAN, with Löwdin's projections of the states", "program": "our DFT code", "known_error": "In our tests on 61 crystals, our DFT code and VASP agreed within 0.05 eV on a centre and 1 point on a share nine times in ten, but another choice of orbitals often changes a share by 10 to 60% of itself, and typically moves a centre by 0.1 eV, or by 0.3 for an early metal's d and 0.7 for a metal's p."}, "notes": ["Our DFT code projects the states on free atoms' orbitals, made orthogonal by Löwdin's method, and our own script averages over energy, so counts and shares are approximate.", "A shell's centre is the mean energy of the middle 80% of its filled states, over all its element's atoms, and its marks are the means around their 10% and 90% points. Its count includes its share of the bonds, so a formally empty shell has one too.", "Energies are from the Fermi level, and states are counted down to −12 eV, or −17 for Ga 4s and Ga 4p. A shell may have gaps between its marks, so its centre is a mean and needn't be a level. Weight in a distant band can pull a mark far out, and the centre too.", "Densities of states are of both spins, and are converged to about 5%, except beside narrow peaks and in dips. Those at the Fermi level are averaged over about 0.1 eV, so beside a steep edge they take in its tail.", "The rest of the states lies in shells that aren't named, such as most elements' outer s, or in no orbital, as between the atoms. Most metals' empty p shells aren't projected on, so their neighbours' counts and shares take in part of that weight."], "values": {"filled_shells": {"Ag 4d": {"electrons_per_atom": 9.8, "centre_eV": -5.54, "lower_mark_eV": -6.3, "upper_mark_eV": -4.3}, "Ga 4s": {"electrons_per_atom": 1.4, "centre_eV": -6.13, "lower_mark_eV": -9.6, "upper_mark_eV": -1.4}, "Ga 4p": {"electrons_per_atom": 2.5, "centre_eV": -3.61, "lower_mark_eV": -7.9, "upper_mark_eV": -0.7}}, "states_at_the_fermi_level_per_eV_per_atom": 0.31, "mean_states_per_eV_per_atom_in_ranges_from_the_fermi_level": {"−1.5 to 0 eV": 0.31, "−0.3 to 0 eV": 0.29, "0 to 0.3 eV": 0.3, "0 to 1.5 eV": 0.31}, "shares_at_the_fermi_level_percent": {"Ga 4p": 61, "Ga 4s": 16, "Ag 4d": 5, "the rest": 18}, "states_at_the_fermi_level_per_eV_per_atom_of_its_element": {"Ag 4d": 0.064, "Ga 4s": 0.098, "Ga 4p": 0.37}}, "structure": {"cell": {"a": 4.063, "c": 4.231}, "sites": [["Mg", "1a", 0, 0, 0], ["Ag", "1c", 0.5, 0.5, 0], ["Ga", "2e", 0, 0.5, 0.5]], "relaxed_in": "r²SCAN", "starting_structure": "a calculated one from the Alexandria database"}, "ground_state": {"method": "r²SCAN", "program": "our DFT code", "energy_above_hull_meV_per_atom": 62, "magnetic_order": "none"}, "notes_on_the_results": {"notes": ["Within 1.5 eV of the Fermi level the density of states, per eV and atom and averaged over about 0.1 eV, is highest (0.34) at the lower end of that range. Within 1.5 eV of the Fermi level it is lowest (0.29) at −0.05 eV."]}, "run_times": {"this_property": ["Our DFT code, r²SCAN single point with density of states (4 atoms, 9×9×9 k-mesh, 16×16×16 k-mesh for the density of states): 17 s on 4 vCPUs (AMD EPYC)."]}}